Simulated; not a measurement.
{"formula": "Y(SeO3)Br", "space_group": "Pnma", "property": "electric field gradients and quadrupole couplings", "method": {"name": "r²SCAN", "program": "dft", "known_error": "In our tests on 74 crystals, 83 quadrupole couplings of various elements lay typically 10% from the measured ones, and within 25% four times in five, though small ones can be far off."}, "notes": ["The gradients are for atoms at rest. Vzz is the tensor's principal value of largest size. A coupling is the size of eQVzz/h, for the isotope's tabulated quadrupole moment Q (Stone, IAEA, INDC(NDS)-0833, 2021). A site's number counts its element's sites in the structure's order.", "The remaining notes are on the crystal's structure and ground state.", "The gap in r²SCAN is typically 20 to 30% too narrow, by our tests."], "structure": {"cell": {"a": 7.505, "b": 6.911, "c": 8.987}, "sites": [["Y", "4c", 0.1061, 0.25, 0.0285], ["Se", "4c", 0.2198, 0.25, 0.6329], ["Br", "4c", 0.4486, 0.25, 0.1774], ["O", "4c", 0.2545, 0.25, 0.817], ["O", "8d", 0.1351, 0.5728, 0.0715]], "relaxed_in": "r²SCAN", "starting_structure": "a guess, made by putting other elements into another crystal's structure, and relaxing or resizing it with learned potentials"}, "values": {"sites": {"Y": {"Vzz_1e21_V_per_m2": -6.62, "asymmetry": 0.26}, "Se": {"Vzz_1e21_V_per_m2": -35.6, "asymmetry": 0.19}, "Br": {"Vzz_1e21_V_per_m2": 11.4, "asymmetry": 0.33, "Vzz_axis": "at 19° to its shortest bond (to Y)", "isotope": "79Br", "quadrupole_coupling_size_MHz": 84.9, "highest_NQR_line_MHz": 43.2}, "O1": {"Vzz_1e21_V_per_m2": 13.1, "asymmetry": 0.16, "isotope": "17O", "quadrupole_coupling_size_MHz": 8.09, "highest_NQR_line_MHz": 2.42}, "O2": {"Vzz_1e21_V_per_m2": 13.3, "asymmetry": 0.09, "isotope": "17O", "quadrupole_coupling_size_MHz": 8.24, "highest_NQR_line_MHz": 2.47}}}, "ground_state": {"method": "r²SCAN", "program": "dft", "energy_above_hull_meV_per_atom": 0, "magnetic_order": "none"}, "notes_on_the_results": {"notes": ["By Löwdin's projections, Br's p orbital along the axis of Vzz holds 1.76 electrons, and the two across it 1.89 each on average. These counts move charge from anions to cations, so they compare only between sites with like neighbours, and to about 0.03 electron. In our tests an imbalance of under 0.2 electron followed the gradient poorly."]}, "run_times": {"this_property": ["r²SCAN single point with electric field gradients (24 atoms, 96 k-points): 13 s on 16 vCPUs (Intel Xeon).", "r²SCAN single point (24 atoms, 96 k-points): 23 s on 16 vCPUs (Intel Xeon).", "Together these used 9.6 vCPU-minutes."]}}